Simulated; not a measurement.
{"formula": "La10Bi3Sb3", "space_group": "P-62m", "property": "electric field gradients and quadrupole couplings", "method": {"name": "r²SCAN+rVV10", "program": "dft", "known_error": "In our tests on 74 crystals, none a known magnet or with a U, 83 quadrupole couplings lay typically 10% from the measured ones, but small ones can be far off, and in four salts with nearly degenerate d orbitals Fe's Mössbauer splittings were mostly 1.6 to 3 times too large."}, "notes": ["The gradients are for atoms at rest. Vzz is the tensor's principal value of largest size. A coupling is the size of eQVzz/h, for the isotope's tabulated quadrupole moment Q (Stone, IAEA, INDC(NDS)-0833, 2021, and for Bi arXiv:2503.19488). A site's number counts its element's sites in the structure's order. The gradients are calculated with harder PAW data than usual, which can change the gradients at elements other than Bi by about a tenth.", "Spin–orbit coupling is left out, which can move the gradients at and beside Bi and Sb. In our tests it moved some heavy elements' by next to nothing, and Bi's in Bi₂Se₃ by over half.", "At La1, La2, La3 and Sb, a coarser mesh of k-points may change the gradient by up to a quarter, or by 0.04 × 10²¹ V/m² where it is small.", "The gradients are those of the magnetic state, whose order, uneven filling of the orbitals or slight distortion can give a site a gradient or an asymmetry that the structure's symmetry forbids. Where it makes a site's atoms differ, the largest is given. An NQR line leaves out the hyperfine field of that order, which would split it."], "caution": "Some of these results are doubtful; see the notes after them.", "values": {"sites": {"La1": {"Vzz_1e21_V_per_m2": -5.88, "asymmetry": 0.1, "isotope": "139La", "quadrupole_coupling_size_MHz": 29.3, "highest_NQR_line_MHz": 6.27}, "La2": {"Vzz_1e21_V_per_m2": -8.28, "asymmetry": 0.12, "isotope": "139La", "quadrupole_coupling_size_MHz": 41.2, "highest_NQR_line_MHz": 8.82}, "La3": {"Vzz_1e21_V_per_m2": 13.1, "asymmetry": 0.0, "isotope": "139La", "quadrupole_coupling_size_MHz": 65.4, "highest_NQR_line_MHz": 14.0}, "Bi": {"Vzz_1e21_V_per_m2": 13.3, "asymmetry": 0.63, "Vzz_axis": "along c", "isotope": "209Bi", "quadrupole_coupling_size_MHz": 135, "highest_NQR_line_MHz": 21.8}, "Sb": {"Vzz_1e21_V_per_m2": 5.68, "asymmetry": 0.86, "isotope": "121Sb", "quadrupole_coupling_size_MHz": 74.6, "highest_NQR_line_MHz": 20.2}}}, "structure": {"cell": {"a": 9.614, "c": 6.67}, "sites": [["La", "3f", 0.2545, 0, 0], ["La", "3g", 0.7471, 0, 0.5], ["La", "4h", "1/3", "2/3", 0.2561], ["Bi", "3f", 0.6155, 0, 0], ["Sb", "3g", 0.3832, 0, 0.5]], "relaxed_in": "r²SCAN+rVV10", "starting_structure": "a calculated one from the Alexandria database"}, "ground_state": {"method": "r²SCAN+rVV10", "program": "dft", "energy_above_hull_meV_per_atom": 16, "magnetic_order": "ferromagnetic", "kind_of_order_is_decided_in_this_method": false}, "notes_on_the_results": {"notes": ["Where the asymmetry is near 1, Vzz's sign and axis say little.", "The remaining notes are on the crystal's structure and ground state.", "The magnetic order is undecided, since the lowest states are too close to rank with confidence. DFT often gives a metal weak moments that the real one lacks, so this one's may not be real."]}, "run_times": {"this_property": ["r²SCAN+rVV10 single point with electric field gradients, 2 runs (16 atoms, spin-polarised, 800 eV cutoff): 9.8 min (490 k-points) and 24 min (200 k-points) on 16 vCPUs (AMD EPYC).", "r²SCAN+rVV10 single point with electric field gradients, with its SCF unconverged, 2 runs (16 atoms, 200 k-points, spin-polarised, 800 eV cutoff): 17 to 41 min each on 16 vCPUs (AMD EPYC).", "r²SCAN+rVV10 single point (16 atoms, 288 k-points, spin-polarised): 17 min on 16 vCPUs (AMD EPYC).", "Together these used 29 vCPU-hours."]}}